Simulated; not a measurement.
{"formula": "ErPS", "space_group": "Pnma", "property": "surface energy and band edges", "of": {"face": "(1 0 1)", "termination": "Er, with Er at 0.15 Å and S at 0.26 Å beneath it as cut"}, "method": {"name": "r²SCAN on a slab, with HSE06 for the band edges that are marked so", "program": "our DFT code", "known_error": "In our tests on ten faces, ionisation energies were on average 0.4 eV off in HSE06 and 0.8 in r²SCAN, and up to 1.1 and 1.7 too low (MgO), and seven faces' affinities 0.3 and 0.4 eV off on average, and up to 0.9 and 1.2; the surface energy is untested."}, "notes": ["The band edges are the crystal's own, and leave out the face's states in the gap.", "The cut breaks 8.7 Er–P (3.06 to 3.08 Å) and 8.7 Er–S (2.71 to 2.79 Å) bonds per nm², for the two new faces together.", "The band edges leave out the 4f levels of Er, which may really lie in the gap and set the ionisation energy or the affinity.", "The slab is bare and stoichiometric. A learned potential (PET-OMat) chose its cut and starting positions, from which r²SCAN relaxed it, with its middle held. A reconstruction may have been missed.", "The remaining notes are on the crystal's structure and ground state.", "Er is calculated as trivalent, with its 4f electrons held in the core, so their moment and levels are left out. Its PAW file is pslibrary's, regenerated with an added f projector that was set by agreement with VASP."], "caution": "The crystal's structure or ground state is in some doubt; see the notes after the results.", "structure": {"cell": {"a": 5.305, "b": 5.275, "c": 16.562}, "sites": [["Er", "4c", 0.0124, 0.25, 0.1464], ["Er", "4c", 0.4853, 0.25, 0.8618], ["P", "8d", 0.208, 0.5364, 0.9974], ["S", "4c", 0.009, 0.25, 0.3156], ["S", "4c", 0.4867, 0.25, 0.6889]], "relaxed_in": "r²SCAN", "starting_structure": "a calculated one from the Materials Project", "slab": {"atoms": 96, "thickness_A": 20.2, "surface_cell": {"a": 5.27, "b": 17.39, "gamma": 90.0}}}, "values": {"surface_energy_J_per_m2": 0.74, "ionisation_energy_eV": 4.2, "electron_affinity_eV": 3.86, "ionisation_energy_hse06_eV": 4.35, "electron_affinity_hse06_eV": 3.67, "gap_at_face_eV": 0.19, "filled_surface_states_above_valence_top_eV": 0.14, "tensile_surface_stress_averaged_over_directions_N_per_m": 1.0, "outer_atoms_move_out_from_slab_middle_A": {"Er": -0.35}}, "ground_state": {"method": "r²SCAN", "program": "our DFT code", "energy_above_hull_meV_per_atom": 0, "magnetic_order_without_4f_moments": "none"}, "notes_on_the_results": {"notes": ["The remaining notes are on the crystal's structure and ground state.", "Learned potentials relaxed some other structures of this formula and put them higher, and DFT didn't calculate them, so one may still be lower.", "In r²SCAN, a gap as narrow as this crystal's is often half the real one, or less."]}, "run_times": {"this_property": ["The learned potential PET-OMat, first guess at the structure, which DFT may not use (24 atoms): 8 s on 4 vCPUs (AMD EPYC).", "The learned potential PET-OMat, screening and relaxations of candidate slabs, 3 runs (at most 128 atoms): from 58 s (1 face) to 2.3 min (12 faces) on 16 vCPUs, summing to 4.6 min.", "Our DFT code, r²SCAN relaxation in a fixed cell, 7 runs (cell with vacuum): from 17 s (24 atoms, 25 k-points, 5 steps) to 2.3 min (72 atoms, 21 k-points, 6 steps) on 16 vCPUs (Intel Xeon), summing to 9.1 min.", "Our DFT code, r²SCAN single point, 2 runs (24 atoms, cell with vacuum): 42 s (16 k-points) and 54 s (36 k-points) on 4 vCPUs (Intel Xeon).", "Our DFT code, r²SCAN single point, 11 runs: from 15 s (24 atoms, 108 k-points) to 2.6 min (72 atoms, 44 k-points, cell with vacuum) on 16 vCPUs, summing to 10 min.", "Our DFT code, r²SCAN single point with band energies, 2 runs (cell with vacuum): 2.6 min (48 atoms, 36 k-points, bands at 28 k-points) and 3.2 min (96 atoms, 12 k-points, bands at 18 k-points) on 16 vCPUs (Intel Xeon).", "Our DFT code, r²SCAN single point with band energies, 2 runs (24 atoms, bands at 1 k-point): 27 s (36 k-points) and 34 s (50 k-points) on 4 vCPUs (Intel Xeon).", "Our DFT code, HSE06 single point with band energies (24 atoms, 36 k-points, bands at 4 k-points): 3.3 min on 32 vCPUs (AMD EPYC).", "Our DFT code, HSE06 single point, 2 runs (cell with vacuum): 6.0 min (24 atoms, 16 k-points) and 1.9 h (48 atoms, 8 k-points) on 16 vCPUs (Intel Xeon).", "Our DFT code, HSE06 single point (72 atoms, 4 k-points, cell with vacuum): 28 min on 32 vCPUs (Intel Xeon).", "Together these used 57 vCPU-hours.", "These runs were for 3 cuts of its faces together."]}}